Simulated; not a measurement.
{"series": "Permittivity and gap: perovskite ATiO₃ with 2 Nd for A and 1 A vacancy in 8 formula units, in the lowest arrangement found, stress-free", "what_changes": "A", "about": "These values are gathered from the members' own records, and the series may have further members that aren't given here. A pair of members is compared in the methods that have both. The methods disagree on it if two put it in opposite orders, each by more than any stated margin, and it's otherwise too close to tell if one is within that margin. Signs are counted likewise. A percentage is null where the mean size is within the margin. Agreement between methods doesn't show that they're right.", "quantities": [{"quantity": "1000 over the mean static permittivity", "methods_and_checks": [{"for": ["Ba"], "about": "DFT in VASP at 0 K, in small ordered cells, from structures that the learned potential PET-MAD proposed. Each functional has its own relaxations. A ferroelectric cell's permittivity is that of one frozen domain. So a dopant or strain that makes it more polar can lower it here, and yet raise it at room temperature, by bringing the Curie point nearer. No such permittivity has a check against measurements. Of the checks against measurements that bear on such cells, r²SCAN+rVV10 passed 2 and missed 3, as the members' records say. It missed the check of changes with doping and alloying. A doped cell is one arrangement in one shape of cell, either of which can decide the sign of a change."}, {"for": ["Ca"], "about": "DFT in VASP at 0 K, in small ordered cells, from structures that the learned potential PET-MAD proposed. Each functional has its own relaxations. A ferroelectric cell's permittivity is that of one frozen domain. So a dopant or strain that makes it more polar can lower it here, and yet raise it at room temperature, by bringing the Curie point nearer. No such permittivity has a check against measurements. Of the checks against measurements that bear on such cells, r²SCAN+rVV10 passed 2 and missed 3, as the members' records say. It missed the check of changes with doping and alloying. A doped cell is one arrangement in one shape of cell, either of which can decide the sign of a change. Undoped CaTiO₃'s permittivity in r²SCAN+rVV10 is about 290 to 590 along its axes, against a measured 170 at room temperature (quoted by Železný and others)."}], "members": [{"member": "Ba", "note": "As the cell repeats, its added Nd atoms form endless rows of sites under 4 Å apart. By formal charges, its ions' shifts give a polarisation in µC/cm² of 22.6 in r²SCAN+rVV10, 25.7 in PBEsol and 16.6 in the LDA. Its own record lists a doubt.", "r²SCAN+rVV10": 1.3, "PBEsol": 3.5, "LDA": 2.7}, {"member": "Ca", "note": "As the cell repeats, its added Nd atoms form endless rows of sites under 4 Å apart. By formal charges, its ions' shifts give a polarisation in µC/cm² of 26 in r²SCAN+rVV10, 28.3 in PBEsol and 25.8 in the LDA. Its own record lists a doubt.", "r²SCAN+rVV10": 9.3, "PBEsol": 8.4, "LDA": 10.3}], "agreement": {"margin": 0.3, "all methods": {"on_each_member's_sign": {"agree": 2, "disagree": 0}, "on_each_pair's_order": {"agree": 1, "disagree": 0}}, "PBEsol against r²SCAN+rVV10": {"on_each_member's_sign": {"agree": 2, "disagree": 0}, "on_each_pair's_order": {"agree": 1, "disagree": 0}, "mean_difference": 0.65, "mean_absolute_difference_as_percent_of_the_mean_size": 29.2, "mean_absolute_difference_in_changes_between_members_as_percent_of_their_mean_size": 38.8}, "LDA against r²SCAN+rVV10": {"on_each_member's_sign": {"agree": 2, "disagree": 0}, "on_each_pair's_order": {"agree": 1, "disagree": 0}, "mean_difference": 1.2, "mean_absolute_difference_as_percent_of_the_mean_size": 22.6, "mean_absolute_difference_in_changes_between_members_as_percent_of_their_mean_size": 5.0}}}, {"quantity": "the permittivity between fields of ±1 MV/cm along the most polarisable axis", "methods_and_checks": ["DFT in VASP at 0 K, in small ordered cells, from structures that the learned potential PET-MAD proposed. Each functional has its own relaxations. Of the checks against measurements that bear on such cells, r²SCAN+rVV10 passed none and missed 1, as the members' records say. A doped cell is one arrangement in one shape of cell, either of which can decide the sign of a change."], "members": [{"member": "Ba", "note": "As the cell repeats, its added Nd atoms form endless rows of sites under 4 Å apart. Its own record lists a doubt.", "r²SCAN+rVV10": 206.0, "PBEsol": 183.0, "LDA": 204.0}, {"member": "Ca", "note": "As the cell repeats, its added Nd atoms form endless rows of sites under 4 Å apart. Its own record lists a doubt.", "r²SCAN+rVV10": 129.0, "PBEsol": 137.0, "LDA": 118.0}], "agreement": {"margin": 5.5, "all methods": {"on_each_member's_sign": {"agree": 2, "disagree": 0}, "on_each_pair's_order": {"agree": 1, "disagree": 0}}, "PBEsol against r²SCAN+rVV10": {"on_each_member's_sign": {"agree": 2, "disagree": 0}, "on_each_pair's_order": {"agree": 1, "disagree": 0}, "mean_difference": -7.5, "mean_absolute_difference_as_percent_of_the_mean_size": 9.3, "mean_absolute_difference_in_changes_between_members_as_percent_of_their_mean_size": 40.3}, "LDA against r²SCAN+rVV10": {"on_each_member's_sign": {"agree": 2, "disagree": 0}, "on_each_pair's_order": {"agree": 1, "disagree": 0}, "mean_difference": -6.5, "mean_absolute_difference_as_percent_of_the_mean_size": 3.9, "mean_absolute_difference_in_changes_between_members_as_percent_of_their_mean_size": 11.7}}}, {"quantity": "the gap, in eV", "methods_and_checks": ["DFT in VASP at 0 K, in small ordered cells, from structures that the learned potential PET-MAD proposed. Each functional has its own relaxations, but for the hybrids and any G₀W₀, which are on the r²SCAN+rVV10 structures. Of the checks against measurements that bear on such cells, HSE06 passed 1 and missed none, as the members' records say. A doped cell is one arrangement in one shape of cell, either of which can decide the sign of a change."], "members": [{"member": "Ba", "note": "As the cell repeats, its added Nd atoms form endless rows of sites under 4 Å apart. Its own record lists a doubt.", "r²SCAN+rVV10": 2.38, "PBEsol": 2.01, "LDA": 1.97, "HSE06": 3.5, "dielectric-dependent hybrid": 3.42}, {"member": "Ca", "note": "As the cell repeats, its added Nd atoms form endless rows of sites under 4 Å apart. Its own record lists a doubt.", "r²SCAN+rVV10": 2.87, "PBEsol": 2.47, "LDA": 2.43, "HSE06": 4.03, "dielectric-dependent hybrid": 4.0}], "agreement": {"margin": 0.02, "all methods": {"on_each_member's_sign": {"agree": 2, "disagree": 0}, "on_each_pair's_order": {"agree": 1, "disagree": 0}}, "PBEsol against r²SCAN+rVV10": {"on_each_member's_sign": {"agree": 2, "disagree": 0}, "on_each_pair's_order": {"agree": 1, "disagree": 0}, "mean_difference": -0.385, "mean_absolute_difference_as_percent_of_the_mean_size": 14.7, "mean_absolute_difference_in_changes_between_members_as_percent_of_their_mean_size": 6.1}, "LDA against r²SCAN+rVV10": {"on_each_member's_sign": {"agree": 2, "disagree": 0}, "on_each_pair's_order": {"agree": 1, "disagree": 0}, "mean_difference": -0.425, "mean_absolute_difference_as_percent_of_the_mean_size": 16.2, "mean_absolute_difference_in_changes_between_members_as_percent_of_their_mean_size": 6.1}, "HSE06 against r²SCAN+rVV10": {"on_each_member's_sign": {"agree": 2, "disagree": 0}, "on_each_pair's_order": {"agree": 1, "disagree": 0}, "mean_difference": 1.14, "mean_absolute_difference_as_percent_of_the_mean_size": 43.4, "mean_absolute_difference_in_changes_between_members_as_percent_of_their_mean_size": 8.2}, "dielectric-dependent hybrid against r²SCAN+rVV10": {"on_each_member's_sign": {"agree": 2, "disagree": 0}, "on_each_pair's_order": {"agree": 1, "disagree": 0}, "mean_difference": 1.08, "mean_absolute_difference_as_percent_of_the_mean_size": 41.3, "mean_absolute_difference_in_changes_between_members_as_percent_of_their_mean_size": 18.4}}}]}